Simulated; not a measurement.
{"material": "amorphous SiO₂/largely crystalline HfO₂ with an oxide layer of 75% Al and 25% Nb", "family": "dipole layers between amorphous silica and largely crystalline hafnia", "design": {"dopant": "Nb", "codopant": "Al", "share": 75}, "added_cations_1e14_per_cm2": {"Al": 5.44, "Nb": 1.81}, "method": "Learned potentials made this structure. NEP89 quenched the two films, and PET-MAD relaxed them, and then, with every mass set to 25 u, melted the middle of the stack at 5000 K, held it at 3200 K for 4.5 ps, cooled it to 1400 K in 9 ps and then to 100 K, and relaxed it. r²SCAN at 500 eV (PAW, Γ point, dipole correction) then relaxed it for up to 12 steps, towards 0.12 eV/Å. Atoms tagged 0 stayed where the potentials put them, and those tagged 2 moved as one body. The undoped stacks' and crystalline oxides' values were calculated beforehand in the DFT code, with the same PAW files. A threshold shift is the vacuum step of a blank, which is the same stack with a layer of HfO₂, less this stack's.", "check_against_measurements": "This method missed its check: for six elements, differences between mean shifts were 0.32 V off, where 0.25 was allowed and predicting no change gives 0.44. That supports a large change's direction, and not its size. The other quantities are unchecked. Measured with Al alone, in other stacks: +40 mV for each 10¹⁴/cm² (Suarez-Segovia et al., IEEE Electron Device Letters), and +0.12 V for 0.56 nm of its oxide (Zheng et al., IEEE Transactions on Electron Devices, 2022). No measured shift was compared for Nb.", "limits": "There is no silicon channel, gate metal or fixed charge, and the layer was put at the interface by hand. The potentials have no explicit long-range electrostatics. PET-MAD's energies favour large dipoles more than r²SCAN's do, so it probably exaggerates differences between layers. The slab's free faces can set its gap. The melt's height is fixed by an assumed volume for each oxide, which the added thickness mostly repeats.", "note": "This is one small glass. Its step scatters from glass to glass by 0.6 to 1.2 V, depending on the layer, so only the mean of many is a prediction. A state's shares are as the DFT code divides it among the atoms, and another division would give other shares.", "zero_of_the_shifts": "The blank only adds HfO₂ to HfO₂, which should shift nothing, yet its vacuum step lies 0.26 ± 0.05 V from that of the stack with no layer, for an unknown cause. So the zero of these shifts is unsure by about that much, and those from the blank were mostly more negative than the measured ones.", "threshold_shift_of_all_cells_V": {"mean": 0.291, "standard_error": 0.074, "cells": 128, "mean_from_the_stack_with_no_layer": 0.556}, "r2SCAN": {"vacuum_step_hafnia_less_silica_eV": -1.336, "slab_gap_eV": 3.635, "highest_filled_state_shares": {"O": 0.94, "Si": 0.0, "Hf": 0.04, "Al": 0.02, "Nb": 0.0}, "lowest_empty_state_shares": {"O": 0.35, "Si": 0.0, "Hf": 0.11, "Al": 0.01, "Nb": 0.53}, "threshold_shift_V": 0.452, "largest_force_left_eV_per_angstrom": 0.094, "dopants": {"Al": {"effective_coordination_number": 3.88, "oxygen_bond_angstrom": 1.768, "share_of_its_oxygens_on_Si": 0.25, "share_of_its_oxygens_on_Hf": 0.7}, "Nb": {"effective_coordination_number": 4.4, "oxygen_bond_angstrom": 1.909, "share_of_its_oxygens_on_Si": 0.0, "share_of_its_oxygens_on_Hf": 1.0}}, "Si_O_Si_bridges": 46, "oxygens_on_one_Si": 4, "O_O_bonds": 0}, "structure_from_the_learned_potentials": {"cell_angstrom": [10.5, 10.5, 29.0], "elements": "O Si O O O O Si O O O Si O O Si O O Si Si Si O O Si O O O Si Si O Si O O O Si O O Si Si O O Si O Si O Si O O O O Si Si O O Si O O Si O O Si O O O O O O O Si O O O Si O O O Hf O O O O O Hf O O Hf O O Hf O O O Hf O O O Hf O O O Hf O Hf O O O O O O O O O O O Hf O O Hf Hf Hf O O Hf O O Hf Hf Hf Hf Hf Hf Hf O O O Hf Hf Hf O O O O O O Hf O O Al Al O Nb O O O O O O Al O Nb Al O Al O O O O Al", "tags": "0100100010110011011101001011001101001001100010000001001000010111011011111122122211121122122121122121112221121222221121222221212221111111211112121111111111111111111111", "positions_angstrom": [[7.891, 5.193, 6.489], [9.351, 1.421, 10.599], [6.822, 0.282, 8.219], [1.609, 0.13, 8.17], [1.772, 1.37, 10.52], [0.536, 1.276, 6.048], [8.693, 3.921, 7.153], [8.406, 7.182, 8.19], [3.384, 9.247, 11.938], [0.491, 7.145, 8.083], [8.394, 4.989, 10.098], [7.894, 1.804, 10.029], [2.058, 3.404, 5.539], [9.74, 7.282, 9.129], [9.525, 6.17, 10.266], [7.006, 8.749, 10.054], [4.563, 2.6, 8.428], [2.241, 8.128, 11.645], [3.451, 4.062, 10.755], [6.857, 5.424, 9.818], [5.439, 8.671, 7.922], [9.828, 9.053, 11.395], [3.94, 5.146, 5.401], [1.858, 6.798, 5.81], [2.755, 5.149, 9.798], [4.308, 0.776, 6.099], [5.71, 5.908, 10.836], [0.797, 8.825, 11.989], [6.03, 9.64, 9.073], [7.02, 7.79, 6.016], [4.605, 0.791, 12.838], [1.841, 1.651, 13.381], [7.302, 1.797, 8.485], [9.891, 8.715, 9.818], [4.41, 7.724, 5.655], [0.564, 7.515, 6.486], [7.064, 8.292, 11.63], [9.622, 7.086, 5.859], [4.414, 2.258, 5.35], [1.465, 2.206, 11.894], [9.396, 0.098, 11.466], [1.221, 1.483, 8.972], [6.127, 2.892, 8.526], [3.434, 6.524, 6.136], [4.792, 4.697, 11.437], [3.928, 3.719, 7.473], [5.436, 10.142, 5.742], [4.317, 1.161, 7.691], [8.194, 6.815, 6.61], [3.628, 3.622, 5.884], [8.135, 2.38, 7.201], [2.533, 7.488, 15.585], [0.884, 2.815, 6.468], [3.536, 6.479, 7.746], [10.131, 1.452, 9.201], [1.424, 10.497, 6.548], [8.848, 4.271, 8.714], [2.868, 0.084, 5.811], [5.616, 8.594, 6.306], [8.388, 4.2, 11.461], [0.703, 9.109, 6.229], [6.457, 6.818, 11.946], [2.288, 3.584, 11.769], [5.016, 10.328, 10.176], [10.112, 3.799, 6.38], [3.908, 2.76, 9.885], [3.277, 6.606, 9.336], [1.507, 2.741, 7.985], [4.721, 6.888, 10.02], [8.602, 8.288, 12.131], [4.765, 10.062, 11.783], [2.318, 7.717, 10.05], [10.034, 1.302, 20.022], [6.486, 0.769, 19.872], [10.096, 0.654, 22.12], [8.348, 10.038, 21.833], [1.018, 0.898, 17.891], [6.596, 9.716, 23.645], [8.347, 7.315, 21.641], [8.344, 2.065, 21.634], [6.295, 10.25, 17.579], [10.012, 9.319, 16.311], [4.849, 1.195, 17.647], [4.845, 8.569, 23.222], [10.468, 8.618, 19.636], [6.651, 10.379, 15.68], [1.345, 8.57, 23.226], [1.344, 4.792, 21.836], [4.746, 8.858, 17.522], [4.845, 10.039, 21.831], [8.345, 3.316, 23.22], [9.911, 6.053, 20.071], [8.346, 4.79, 21.834], [7.268, 2.675, 15.621], [8.148, 2.03, 19.557], [3.097, 2.023, 23.589], [3.1, 7.275, 23.598], [2.432, 3.136, 16.68], [6.596, 5.904, 22.125], [3.31, 8.562, 19.877], [6.436, 1.423, 14.425], [7.461, 5.11, 16.669], [4.843, 4.791, 21.834], [6.592, 7.276, 23.593], [6.594, 2.024, 23.587], [2.774, 6.058, 19.97], [0.999, 3.82, 18.896], [4.842, 7.316, 21.638], [3.108, 0.866, 20.014], [4.843, 2.065, 21.634], [10.092, 2.022, 23.592], [1.345, 10.04, 21.833], [3.095, 0.654, 22.119], [1.342, 7.318, 21.643], [6.375, 3.309, 19.664], [10.029, 5.021, 18.338], [8.347, 8.568, 23.224], [0.912, 3.376, 15.237], [3.094, 9.716, 23.646], [1.342, 2.067, 21.636], [4.844, 3.316, 23.219], [10.097, 9.715, 23.649], [10.093, 7.273, 23.602], [1.454, 1.975, 19.557], [10.095, 5.906, 22.127], [2.93, 4.769, 18.355], [1.344, 3.318, 23.222], [6.597, 0.653, 22.118], [3.094, 5.906, 22.126], [5.126, 7.697, 19.325], [4.704, 6.106, 18.238], [1.918, 8.663, 17.725], [3.216, 3.354, 19.705], [8.708, 7.675, 19.518], [6.431, 4.827, 18.288], [4.775, 2.087, 19.532], [6.594, 4.464, 23.647], [6.952, 8.703, 18.9], [4.743, 3.735, 17.643], [7.667, 1.889, 12.988], [9.437, 3.841, 14.194], [10.095, 4.463, 23.65], [0.483, 7.568, 16.489], [3.093, 4.464, 23.649], [3.148, 10.264, 15.382], [8.802, 3.17, 12.746], [8.424, 3.996, 15.691], [1.951, 4.752, 14.455], [1.729, 7.744, 19.466], [2.424, 6.899, 12.633], [9.326, 6.936, 17.727], [10.252, 2.405, 11.733], [10.318, 1.547, 15.468], [0.214, 6.816, 14.774], [8.281, 0.805, 17.851], [3.349, 0.912, 14.118], [6.773, 6.271, 19.797], [10.014, 0.527, 16.923], [1.868, 6.482, 14.222], [8.536, 3.789, 18.743], [3.231, 8.894, 16.453], [10.075, 4.156, 16.5], [6.102, 9.346, 12.4], [4.476, 2.105, 14.929], [1.355, 6.201, 17.912], [4.09, 2.477, 16.576]]}, "structure_after_r2SCAN": {"cell_angstrom": [10.5, 10.5, 29.0], "elements": "O Si O O O O Si O O O Si O O Si O O Si Si Si O O Si O O O Si Si O Si O O O Si O O Si Si O O Si O Si O Si O O O O Si Si O O Si O O Si O O Si O O O O O O O Si O O O Si O O O Hf O O O O O Hf O O Hf O O Hf O O O Hf O O O Hf O O O Hf O Hf O O O O O O O O O O O Hf O O Hf Hf Hf O O Hf O O Hf Hf Hf Hf Hf Hf Hf O O O Hf Hf Hf O O O O O O Hf O O Al Al O Nb O O O O O O Al O Nb Al O Al O O O O Al", "tags": "0100100010110011011101001011001101001001100010000001001000010111011011111122122211121122122121122121112221121222221121222221212221111111211112121111111111111111111111", "positions_angstrom": [[7.891, 5.193, 6.489], [9.346, 1.438, 10.566], [6.822, 0.282, 8.219], [1.609, 0.13, 8.17], [1.746, 1.405, 10.522], [0.536, 1.276, 6.048], [8.693, 3.921, 7.153], [8.406, 7.182, 8.19], [3.324, 9.308, 11.884], [0.491, 7.145, 8.083], [8.334, 5.036, 10.047], [7.885, 1.8, 10.021], [2.058, 3.404, 5.539], [9.74, 7.282, 9.129], [9.508, 6.17, 10.264], [6.996, 8.769, 10.066], [4.563, 2.6, 8.428], [2.212, 8.165, 11.589], [3.444, 4.101, 10.722], [6.818, 5.532, 9.735], [5.439, 8.671, 7.922], [9.801, 9.078, 11.399], [3.94, 5.146, 5.401], [1.858, 6.798, 5.81], [2.742, 5.187, 9.774], [4.308, 0.776, 6.099], [5.691, 5.966, 10.802], [0.768, 8.824, 11.983], [6.03, 9.64, 9.073], [7.02, 7.79, 6.016], [4.522, 0.888, 12.715], [1.721, 1.766, 13.328], [7.302, 1.797, 8.485], [9.854, 8.716, 9.826], [4.41, 7.724, 5.655], [0.564, 7.515, 6.486], [7.021, 8.34, 11.648], [9.622, 7.086, 5.859], [4.414, 2.258, 5.35], [1.39, 2.302, 11.836], [9.454, 0.143, 11.465], [1.221, 1.483, 8.972], [6.127, 2.892, 8.526], [3.434, 6.524, 6.136], [4.791, 4.733, 11.392], [3.928, 3.719, 7.473], [5.436, 10.142, 5.742], [4.317, 1.161, 7.691], [8.194, 6.815, 6.61], [3.628, 3.622, 5.884], [8.135, 2.38, 7.201], [2.375, 7.637, 15.437], [0.884, 2.815, 6.468], [3.536, 6.479, 7.746], [10.126, 1.441, 9.171], [1.424, 10.497, 6.548], [8.848, 4.271, 8.714], [2.868, 0.084, 5.811], [5.616, 8.594, 6.306], [8.218, 4.237, 11.391], [0.703, 9.109, 6.229], [6.434, 6.853, 11.934], [2.255, 3.648, 11.717], [4.988, 10.344, 10.131], [10.112, 3.799, 6.38], [3.895, 2.779, 9.879], [3.25, 6.649, 9.322], [1.507, 2.741, 7.985], [4.672, 6.957, 10.037], [8.556, 8.367, 12.155], [4.708, 10.106, 11.73], [2.275, 7.769, 9.993], [9.823, 1.514, 19.814], [6.27, 0.973, 19.65], [9.877, 0.866, 21.898], [8.129, 10.249, 21.611], [0.731, 1.113, 17.652], [6.377, 9.927, 23.422], [8.128, 7.526, 21.419], [8.124, 2.276, 21.411], [6.081, 10.443, 17.444], [9.787, 9.492, 16.055], [4.653, 1.397, 17.454], [4.626, 8.78, 23.0], [10.237, 8.839, 19.44], [6.497, 10.566, 15.553], [1.126, 8.782, 23.003], [1.125, 5.003, 21.613], [4.534, 9.046, 17.375], [4.626, 10.25, 21.608], [8.126, 3.527, 22.997], [9.702, 6.264, 19.859], [8.127, 5.001, 21.611], [7.119, 2.882, 15.436], [7.942, 2.234, 19.343], [2.877, 2.234, 23.367], [2.881, 7.486, 23.376], [2.236, 3.248, 16.542], [6.376, 6.115, 21.902], [3.058, 8.765, 19.678], [6.309, 1.58, 14.285], [7.289, 5.314, 16.459], [4.624, 5.002, 21.612], [6.373, 7.487, 23.37], [6.375, 2.235, 23.365], [2.6, 6.278, 19.759], [0.801, 4.04, 18.709], [4.622, 7.527, 21.416], [2.886, 1.085, 19.782], [4.624, 2.276, 21.411], [9.873, 2.233, 23.37], [1.126, 10.251, 21.61], [2.876, 0.866, 21.896], [1.123, 7.529, 21.421], [6.172, 3.513, 19.44], [9.827, 5.228, 18.138], [8.128, 8.779, 23.002], [0.746, 3.492, 15.098], [2.875, 9.928, 23.423], [1.123, 2.278, 21.413], [4.625, 3.527, 22.997], [9.878, 9.926, 23.426], [9.874, 7.484, 23.379], [1.23, 2.182, 19.32], [9.876, 6.117, 21.905], [2.738, 4.978, 18.156], [1.124, 3.529, 22.999], [6.378, 0.864, 21.895], [2.875, 6.117, 21.904], [4.896, 7.871, 19.139], [4.503, 6.308, 18.016], [1.68, 8.877, 17.513], [3.022, 3.579, 19.507], [8.499, 7.878, 19.303], [6.236, 5.026, 18.066], [4.558, 2.304, 19.324], [6.375, 4.675, 23.425], [6.732, 8.893, 18.734], [4.549, 3.946, 17.414], [7.605, 1.904, 12.872], [9.301, 4.019, 14.033], [9.875, 4.674, 23.427], [0.279, 7.762, 16.265], [2.874, 4.675, 23.427], [3.013, 10.407, 15.228], [8.69, 3.222, 12.653], [8.273, 4.202, 15.506], [1.807, 4.862, 14.348], [1.494, 7.946, 19.253], [2.432, 6.919, 12.544], [9.133, 7.136, 17.516], [10.192, 2.506, 11.648], [10.063, 1.71, 15.208], [0.085, 6.956, 14.567], [8.069, 0.99, 17.661], [3.256, 1.048, 13.986], [6.555, 6.463, 19.586], [9.754, 0.702, 16.666], [1.756, 6.585, 14.107], [8.334, 3.992, 18.54], [3.042, 9.052, 16.301], [9.911, 4.313, 16.334], [6.024, 9.388, 12.384], [4.334, 2.281, 14.756], [1.158, 6.405, 17.716], [3.907, 2.664, 16.386]]}, "run_times": ["melt and quench of 2 cells with the learned potential PET-MAD, 64 runs (166 atoms): 2,433 to 7,485 s each on 4 vCPUs (AMD EPYC, Intel Xeon).", "r²SCAN relaxation, 128 runs (166 atoms): 93 to 1,123 s each on 16 vCPUs (AMD EPYC, Intel Xeon).", "HSE06 single point, 4 runs (166 atoms): 483 to 681 s each on 16 vCPUs (AMD EPYC)."]}